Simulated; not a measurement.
{"material": "amorphous SiO₂/largely crystalline HfO₂ with an oxide layer of 50% Bi and 50% Ca", "family": "dipole layers between amorphous silica and largely crystalline hafnia", "design": {"dopant": "Ca", "codopant": "Bi", "share": 50}, "added_cations_1e14_per_cm2": {"Bi": 3.63, "Ca": 3.63}, "method": "Learned potentials made this structure. NEP89 quenched the two films, and PET-MAD relaxed them, and then, with every mass set to 25 u, melted the middle of the stack at 5000 K, held it at 3200 K for 4.5 ps, cooled it to 1400 K in 9 ps and then to 100 K, and relaxed it. r²SCAN at 500 eV (PAW, Γ point, dipole correction) then relaxed it for up to 12 steps, towards 0.12 eV/Å. Atoms tagged 0 stayed where the potentials put them, and those tagged 2 moved as one body. The undoped stacks' and crystalline oxides' values were calculated beforehand in the DFT code, with the same PAW files. A threshold shift is the vacuum step of a blank, which is the same stack with a layer of HfO₂, less this stack's.", "check_against_measurements": "This method missed its check: for six elements, differences between mean shifts were 0.32 V off, where 0.25 was allowed and predicting no change gives 0.44. That supports a large change's direction, and not its size. The other quantities are unchecked. No measured shift was compared for Bi. No measured shift was compared for Ca.", "limits": "There is no silicon channel, gate metal or fixed charge, and the layer was put at the interface by hand. The potentials have no explicit long-range electrostatics. PET-MAD's energies favour large dipoles more than r²SCAN's do, so it probably exaggerates differences between layers. The slab's free faces can set its gap. The melt's height is fixed by an assumed volume for each oxide, which the added thickness mostly repeats.", "note": "This is one small glass. Its step scatters from glass to glass by 0.6 to 1.2 V, depending on the layer, so only the mean of many is a prediction. A state's shares are as the DFT code divides it among the atoms, and another division would give other shares.", "zero_of_the_shifts": "The blank only adds HfO₂ to HfO₂, which should shift nothing, yet its vacuum step lies 0.26 ± 0.05 V from that of the stack with no layer, for an unknown cause. So the zero of these shifts is unsure by about that much, and those from the blank were mostly more negative than the measured ones.", "threshold_shift_of_all_cells_V": {"mean": -0.897, "standard_error": 0.081, "cells": 127, "mean_from_the_stack_with_no_layer": -0.626}, "r2SCAN": {"vacuum_step_hafnia_less_silica_eV": 0.358, "slab_gap_eV": 2.898, "highest_filled_state_shares": {"O": 0.95, "Si": 0.0, "Hf": 0.05, "Bi": 0.0, "Ca": 0.0}, "lowest_empty_state_shares": {"O": 0.44, "Si": 0.01, "Hf": 0.05, "Bi": 0.49, "Ca": 0.0}, "threshold_shift_V": -1.334, "largest_force_left_eV_per_angstrom": 0.108, "dopants": {"Bi": {"effective_coordination_number": 3.56, "oxygen_bond_angstrom": 2.19, "share_of_its_oxygens_on_Si": 0.38, "share_of_its_oxygens_on_Hf": 0.62}, "Ca": {"effective_coordination_number": 5.42, "oxygen_bond_angstrom": 2.353, "share_of_its_oxygens_on_Si": 0.67, "share_of_its_oxygens_on_Hf": 0.52}}, "Si_O_Si_bridges": 41, "oxygens_on_one_Si": 14, "O_O_bonds": 0}, "structure_from_the_learned_potentials": {"cell_angstrom": [10.5, 10.5, 29.0], "elements": "O O O O O O Si O Si Si Si O O O O O Si Si Si O O O O O O Si Si Si O O O Si O O O O Si O O O O Si O O O O Si Si O O Si Si O O Si O O O O O Si Si Si Si O O O Si O O O Si O O Hf O O Hf O Hf O O O Hf O Hf O O O O Hf O Hf Hf Hf Hf O O O O O O Hf O O O Hf O Hf O O O O Hf O O Hf Hf O O O Hf O O Hf O Hf O O O Hf Hf O O O Hf Hf O O O O Hf O O O Bi Ca Bi O Bi O O Ca O O O Bi O O Ca Ca O", "tags": "101110011011010001010010011000100001011110010000100011110011111001010101211122122221221112212111211211222111121122221212211221122111221221112221111111111111111111", "positions_angstrom": [[7.95, 2.501, 9.889], [5.072, 6.774, 6.382], [6.014, 5.759, 9.618], [7.9, 4.503, 11.508], [2.288, 8.559, 11.339], [7.881, 7.636, 6.044], [1.552, 8.604, 6.387], [6.233, 8.326, 10.652], [4.437, 5.441, 9.57], [4.148, 9.952, 6.22], [8.158, 8.874, 13.533], [3.782, 6.716, 10.317], [2.979, 3.093, 6.289], [3.46, 2.558, 12.366], [3.766, 5.393, 8.111], [9.77, 1.144, 8.476], [4.413, 2.364, 6.52], [6.978, 9.752, 11.01], [8.202, 1.289, 8.88], [4.114, 4.051, 10.31], [1.189, 4.68, 7.871], [5.832, 3.13, 6.212], [3.998, 0.475, 13.917], [2.469, 7.542, 7.252], [9.342, 5.638, 5.323], [2.34, 6.933, 10.97], [2.814, 1.369, 13.309], [9.357, 4.074, 5.77], [6.7, 7.83, 8.236], [0.802, 9.751, 7.25], [1.166, 6.652, 9.827], [0.252, 5.694, 8.732], [4.373, 0.968, 5.672], [9.897, 6.681, 7.731], [2.63, 5.498, 5.788], [8.312, 6.845, 10.223], [3.447, 0.871, 8.674], [8.28, 2.03, 12.572], [0.793, 10.024, 9.968], [5.97, 10.426, 12.016], [6.967, 7.812, 13.75], [7.42, 2.819, 6.492], [1.883, 1.278, 8.49], [5.993, 2.741, 11.691], [0.444, 3.66, 5.682], [4.423, 2.023, 8.109], [1.805, 4.212, 6.414], [0.62, 0.262, 8.49], [8.297, 9.332, 11.921], [3.784, 10.035, 7.812], [9.432, 7.019, 6.191], [6.34, 7.835, 6.658], [1.741, 2.114, 14.275], [9.825, 4.833, 9.715], [6.818, 7.162, 9.686], [2.272, 6.274, 12.428], [8.34, 2.939, 5.084], [7.462, 1.465, 7.425], [4.808, 4.788, 12.771], [3.448, 0.305, 10.211], [4.588, 3.536, 11.778], [9.027, 5.513, 10.985], [2.98, 6.576, 19.823], [3.541, 6.37, 6.837], [8.438, 3.956, 7.168], [7.594, 10.459, 9.658], [2.795, 9.296, 5.514], [7.626, 2.916, 11.436], [5.598, 9.187, 6.094], [9.683, 8.37, 13.744], [0.24, 7.899, 5.648], [2.148, 10.136, 10.928], [7.804, 3.167, 21.898], [8.913, 1.566, 20.218], [0.061, 5.082, 18.779], [0.122, 1.497, 16.611], [7.803, 10.168, 21.898], [3.965, 1.413, 22.395], [7.869, 10.191, 14.436], [1.3, 6.662, 23.49], [7.847, 1.415, 23.855], [10.332, 6.664, 22.096], [10.331, 3.164, 22.098], [7.574, 3.248, 19.822], [2.594, 4.913, 23.866], [1.3, 3.162, 23.491], [9.368, 6.764, 18.405], [9.043, 8.551, 20.22], [6.506, 5.032, 19.976], [7.847, 4.914, 23.853], [6.554, 3.162, 23.485], [3.512, 8.174, 20.2], [9.217, 4.913, 22.382], [10.148, 1.647, 18.559], [5.025, 4.954, 18.537], [7.434, 10.261, 19.837], [0.154, 1.412, 23.911], [0.657, 0.15, 19.371], [9.052, 4.878, 20.236], [5.408, 1.412, 23.916], [6.382, 8.614, 16.269], [3.644, 10.468, 18.08], [1.3, 10.162, 23.491], [0.153, 4.914, 23.912], [2.554, 6.666, 21.909], [0.968, 3.138, 18.794], [6.495, 6.666, 15.592], [4.548, 6.994, 14.638], [4.841, 1.535, 18.676], [10.33, 10.162, 22.099], [3.889, 5.236, 20.268], [3.692, 1.207, 20.252], [5.078, 10.162, 22.103], [6.554, 6.661, 23.484], [2.595, 1.416, 23.867], [5.407, 8.411, 23.916], [2.52, 9.999, 19.664], [9.217, 1.413, 22.383], [8.771, 10.423, 18.24], [2.552, 3.167, 21.907], [7.805, 6.666, 21.898], [7.675, 6.736, 19.671], [1.441, 6.089, 19.646], [2.595, 8.415, 23.864], [3.967, 8.412, 22.393], [6.556, 8.417, 19.713], [7.602, 10.134, 16.525], [5.407, 4.912, 23.916], [7.846, 8.414, 23.852], [9.946, 6.139, 12.084], [10.167, 8.752, 18.502], [7.62, 3.483, 16.376], [0.153, 8.411, 23.913], [5.078, 3.162, 22.103], [6.366, 1.517, 20.116], [6.554, 10.161, 23.485], [9.218, 8.412, 22.382], [3.838, 3.28, 17.966], [6.411, 6.37, 17.793], [6.117, 4.643, 15.709], [5.079, 6.662, 22.101], [3.965, 4.912, 22.394], [2.552, 10.168, 21.908], [9.158, 3.388, 15.112], [6.296, 3.198, 18.169], [3.353, 5.435, 14.072], [4.85, 8.85, 13.254], [1.906, 3.213, 16.814], [7.154, 1.595, 15.961], [10.175, 7.071, 15.43], [8.392, 6.129, 15.602], [6.253, 0.052, 18.076], [6.334, 1.361, 13.697], [1.563, 8.529, 18.474], [1.856, 0.436, 12.284], [3.703, 6.512, 18.269], [10.036, 1.65, 14.468], [0.812, 5.05, 16.896], [9.439, 8.782, 16.542], [4.943, 8.471, 18.048], [10.165, 8.173, 11.452], [8.842, 3.364, 18.111]]}, "structure_after_r2SCAN": {"cell_angstrom": [10.5, 10.5, 29.0], "elements": "O O O O O O Si O Si Si Si O O O O O Si Si Si O O O O O O Si Si Si O O O Si O O O O Si O O O O Si O O O O Si Si O O Si Si O O Si O O O O O Si Si Si Si O O O Si O O O Si O O Hf O O Hf O Hf O O O Hf O Hf O O O O Hf O Hf Hf Hf Hf O O O O O O Hf O O O Hf O Hf O O O O Hf O O Hf Hf O O O Hf O O Hf O Hf O O O Hf Hf O O O Hf Hf O O O O Hf O O O Bi Ca Bi O Bi O O Ca O O O Bi O O Ca Ca O", "tags": "101110011011010001010010011000100001011110010000100011110011111001010101211122122221221112212111211211222111121122221212211221122111221221112221111111111111111111", "positions_angstrom": [[7.965, 2.578, 9.796], [5.072, 6.774, 6.382], [5.971, 5.807, 9.658], [7.857, 4.568, 11.463], [2.178, 8.562, 11.39], [7.881, 7.636, 6.044], [1.552, 8.604, 6.387], [6.177, 8.383, 10.617], [4.387, 5.538, 9.579], [4.148, 9.952, 6.22], [8.012, 9.08, 13.574], [3.73, 6.849, 10.24], [2.979, 3.093, 6.289], [3.372, 2.628, 12.287], [3.766, 5.393, 8.111], [9.77, 1.144, 8.476], [4.413, 2.364, 6.52], [6.849, 9.816, 11.024], [8.202, 1.289, 8.88], [3.968, 4.164, 10.288], [1.189, 4.68, 7.871], [5.832, 3.13, 6.212], [3.827, 0.767, 14.025], [2.469, 7.542, 7.252], [9.342, 5.638, 5.323], [2.293, 6.954, 10.949], [2.634, 1.537, 13.284], [9.357, 4.074, 5.77], [6.7, 7.83, 8.236], [0.802, 9.751, 7.25], [1.142, 6.673, 9.786], [0.252, 5.694, 8.732], [4.373, 0.968, 5.672], [9.897, 6.681, 7.731], [2.63, 5.498, 5.788], [8.287, 6.9, 10.225], [3.447, 0.871, 8.674], [8.139, 2.088, 12.461], [0.774, 10.033, 9.963], [5.8, 10.49, 11.996], [6.88, 7.965, 13.853], [7.42, 2.819, 6.492], [1.883, 1.278, 8.49], [5.901, 2.817, 11.465], [0.444, 3.66, 5.682], [4.423, 2.023, 8.109], [1.805, 4.212, 6.414], [0.62, 0.262, 8.49], [8.164, 9.425, 11.946], [3.784, 10.035, 7.812], [9.432, 7.019, 6.191], [6.34, 7.835, 6.658], [1.489, 2.31, 14.123], [9.813, 4.87, 9.736], [6.789, 7.206, 9.707], [2.25, 6.154, 12.322], [8.34, 2.939, 5.084], [7.462, 1.465, 7.425], [4.825, 4.782, 12.752], [3.422, 0.282, 10.202], [4.502, 3.604, 11.701], [9.004, 5.582, 10.984], [2.481, 7.015, 19.652], [3.541, 6.37, 6.837], [8.438, 3.956, 7.168], [7.522, 10.528, 9.685], [2.795, 9.296, 5.514], [7.545, 3.0, 11.31], [5.598, 9.187, 6.094], [9.525, 8.594, 13.843], [0.24, 7.899, 5.648], [2.121, 10.135, 10.939], [7.277, 3.616, 21.748], [8.384, 1.994, 20.072], [-0.425, 5.449, 18.74], [-0.228, 1.848, 16.528], [7.276, 10.617, 21.748], [3.438, 1.862, 22.245], [7.563, 10.446, 14.347], [0.773, 7.112, 23.34], [7.32, 1.864, 23.705], [9.805, 7.114, 21.946], [9.804, 3.613, 21.948], [7.046, 3.665, 19.672], [2.068, 5.362, 23.716], [0.773, 3.612, 23.34], [8.908, 7.142, 18.281], [8.522, 8.978, 20.068], [5.996, 5.465, 19.814], [7.32, 5.364, 23.703], [6.028, 3.611, 23.335], [2.986, 8.616, 20.014], [8.69, 5.363, 22.232], [9.636, 2.049, 18.438], [4.514, 5.377, 18.388], [6.909, 10.705, 19.696], [-0.373, 1.862, 23.761], [0.113, 0.557, 19.276], [8.525, 5.291, 20.09], [4.881, 1.861, 23.766], [5.688, 9.063, 15.959], [3.076, 10.926, 17.907], [0.774, 10.611, 23.341], [-0.374, 5.363, 23.762], [2.027, 7.115, 21.759], [0.481, 3.527, 18.689], [6.089, 6.977, 15.586], [4.276, 7.19, 14.51], [4.313, 1.947, 18.509], [9.803, 10.612, 21.949], [3.389, 5.686, 20.106], [3.176, 1.627, 20.086], [4.551, 10.612, 21.953], [6.027, 7.111, 23.334], [2.068, 1.865, 23.717], [4.88, 8.861, 23.766], [1.987, 10.442, 19.519], [8.69, 1.862, 22.233], [8.25, 10.884, 18.07], [2.025, 3.616, 21.757], [7.278, 7.116, 21.748], [7.167, 7.17, 19.551], [0.946, 6.518, 19.508], [2.068, 8.864, 23.714], [3.44, 8.862, 22.243], [6.051, 8.844, 19.553], [7.037, 10.497, 16.392], [4.88, 5.362, 23.766], [7.32, 8.863, 23.702], [9.881, 6.205, 12.12], [9.616, 9.196, 18.371], [7.192, 3.894, 16.201], [-0.374, 8.861, 23.762], [4.551, 3.612, 21.953], [5.838, 1.949, 19.945], [6.027, 10.611, 23.335], [8.691, 8.862, 22.232], [3.317, 3.698, 17.83], [5.902, 6.851, 17.666], [5.523, 4.991, 15.604], [4.552, 7.111, 21.951], [3.438, 5.362, 22.244], [2.025, 10.618, 21.758], [8.744, 3.585, 14.943], [5.798, 3.639, 17.996], [3.349, 5.431, 14.042], [4.739, 9.207, 13.657], [1.399, 3.587, 16.7], [6.708, 1.952, 15.803], [9.649, 7.189, 15.658], [7.898, 6.054, 15.745], [5.706, 0.428, 17.936], [6.105, 1.607, 13.54], [1.005, 8.965, 18.29], [1.817, 0.47, 12.273], [3.182, 6.926, 18.088], [9.721, 1.876, 14.356], [0.257, 5.419, 16.813], [8.668, 9.023, 16.499], [4.382, 8.911, 17.884], [10.11, 8.27, 11.647], [8.347, 3.738, 17.953]]}, "run_times": ["melt and quench of 2 cells with the learned potential PET-MAD, 64 runs (162 atoms): 3,067 to 6,773 s each on 4 vCPUs (AMD EPYC, Intel Xeon).", "r²SCAN relaxation, 128 runs (162 atoms): 112 to 903 s each on 16 vCPUs (AMD EPYC, Intel Xeon).", "HSE06 single point, 4 runs (162 atoms): 463 to 796 s each on 16 vCPUs (AMD EPYC)."]}